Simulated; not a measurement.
{"formula": "In4GeSb2Te", "space_group": "I-42m", "property": "Seebeck coefficient against doping and temperature", "of": {"carriers": "electrons"}, "method": {"name": "Boltzmann equation at a constant relaxation time, on HSE06's bands with spin–orbit coupling, as our own script fitted them to its levels and r²SCAN's", "program": "The DFT code and BoltzTraP2 26.3.1", "known_error": "In our tests on five undoped semimetals at 300 K, it had the wrong sign in two, and missed the measured coefficients by 8 to 79 μV/K, while it gave another, Fe₂VAl, a false gap of about 1 eV. In later tests with the DFT code on ScAs and WSi₂, whose bands overlap by over 1 eV, it had the right signs, and missed their small coefficients by up to 7 μV/K. In our tests on 16 doped crystals with gaps under 1 eV in r²SCAN, it missed 66 measured coefficients by 20 μV/K in the median, and nine in ten by under 70."}, "notes": ["BoltzTraP2 interpolated the bands from 121 k-points that symmetry leaves distinct, and misses further points near the edges by about 7 meV.", "The undoped values hang on the gap, and the coefficient above all on the assumption that electrons and holes have the same relaxation time. At 300 K they hold only for a perfect crystal, since a real one's defects can outnumber so few carriers.", "Each mass is that of one parabolic band with as many electrons and the same conductivity or Seebeck coefficient. Those are of the electrons alone, and count the undoped crystal's own among them.", "The values without an axis are for grains of all orientations side by side.", "While one sign of carrier conducts, the coefficient depends on how the relaxation time changes with energy, and not on its length. The second set of values has scattering in proportion to the density of states, which in doped crystals missed measurements by more, nearly always falling short, and sometimes had the wrong sign.", "Doping only moves the Fermi level in the static crystal's bands, which is crude at 10²¹ per cm³. Phonon drag and polarons are left out, and whether the crystal can be so doped or so heated isn't calculated.", "The remaining notes are on the crystal's structure and ground state.", "Without spin–orbit coupling, a narrow gap in r²SCAN+rVV10 of a compound of Sb, Te, Hg or Tl can be too wide as well as too narrow.", "With spin–orbit coupling a gap in r²SCAN+rVV10 is usually too narrow, so it needn't be nearer the real one than the gap without."], "caution": "Some of these results are doubtful; see the notes after them.", "structure": {"cell": {"a": 6.442, "c": 12.903}, "sites": [["In", "8i", 0.2283, 0.2283, 0.1225], ["Ge", "2a", 0, 0, 0], ["Sb", "4d", 0, 0.5, 0.25], ["Te", "2b", 0, 0, 0.5]], "relaxed_in": "r²SCAN+rVV10", "starting_structure": "a calculated one from the Materials Project"}, "values": {"net_doping_per_cm3": [1e+18, 1e+19, 1e+20, 1e+21], "seebeck_coefficient_microvolt_per_K": {"300 K": [-82, -32, null, null], "600 K": [-148, -69, null, null], "900 K": [-142, -114, null, null]}, "seebeck_coefficient_with_scattering_by_density_of_states_microvolt_per_K": {"300 K": [-24, 1, null, null], "600 K": [-70, 2, null, null], "900 K": [-84, -7, null, null]}, "seebeck_coefficient_by_axis_microvolt_per_K": {"a": {"300 K": [-82, -31, null, null], "600 K": [-148, -69, null, null], "900 K": [-143, -116, null, null]}, "c": {"300 K": [-83, -32, null, null], "600 K": [-150, -68, null, null], "900 K": [-140, -109, null, null]}}, "conductivity_over_relaxation_time_1e18_per_ohm_m_s": {"300 K": [0.72, 3.7, null, null], "600 K": [0.65, 3.6, null, null], "900 K": [0.91, 3.3, null, null]}, "conductivity_over_relaxation_time_by_axis_1e18_per_ohm_m_s": {"a": {"300 K": [0.75, 3.8, null, null], "600 K": [0.68, 3.7, null, null], "900 K": [0.94, 3.4, null, null]}, "c": {"300 K": [0.67, 3.6, null, null], "600 K": [0.61, 3.4, null, null], "900 K": [0.86, 3.1, null, null]}}, "undoped_seebeck_coefficient_microvolt_per_K": {"300 K": -317, "600 K": -165, "900 K": -121}, "undoped_seebeck_coefficient_with_scattering_by_density_of_states_microvolt_per_K": {"300 K": -347, "600 K": -158, "900 K": -105}, "undoped_seebeck_coefficient_by_axis_microvolt_per_K": {"a": {"300 K": -320, "600 K": -166, "900 K": -123}, "c": {"300 K": -312, "600 K": -161, "900 K": -116}}, "undoped_conductivity_over_relaxation_time_1e18_per_ohm_m_s": {"300 K": 0.0098, "600 K": 0.22, "900 K": 0.71}, "undoped_conductivity_over_relaxation_time_by_axis_1e18_per_ohm_m_s": {"a": {"300 K": 0.01, "600 K": 0.22, "900 K": 0.74}, "c": {"300 K": 0.009, "600 K": 0.2, "900 K": 0.67}}, "undoped_carriers_of_each_sign_per_cm3": {"300 K": 8700000000000000.0, "600 K": 2.7e+17, "900 K": 1.2e+18}, "fermi_level_above_the_conduction_band_bottom_eV": {"300 K": [0.12, 0.37, null, null], "600 K": [0.1, 0.35, null, null], "900 K": [0.1, 0.31, null, null]}, "conductivity_mass_in_electron_masses": {"300 K": [0.039, 0.075, null, null], "600 K": [0.045, 0.079, null, null], "900 K": [0.058, 0.086, null, null]}, "seebeck_mass_in_electron_masses": {"300 K": [0.029, 0.049, null, null], "600 K": [0.032, 0.055, null, null], "900 K": [0.041, 0.066, null, null]}, "highest_power_factor_over_relaxation_time_1e10_W_per_m_K2_s": {"300 K": 0.52, "600 K": 3.1, "900 K": 8.9}, "doping_at_that_power_factor_per_cm3": {"300 K": 3e+17, "600 K": 3e+19, "900 K": 4e+19}, "seebeck_coefficient_at_that_power_factor_microvolt_per_K": {"300 K": -136, "600 K": -68, "900 K": -107}, "with_a_coefficient_of_at_least_100_microvolt_per_K": {"highest_power_factor_over_relaxation_time_1e10_W_per_m_K2_s": {"600 K": 1.6}, "doping_at_that_power_factor_per_cm3": {"600 K": 3e+18}, "seebeck_coefficient_at_that_power_factor_microvolt_per_K": {"600 K": -100}}, "gap_of_these_bands_eV": 0.22}, "ground_state": {"method": "r²SCAN+rVV10", "program": "dft", "energy_above_hull_meV_per_atom": 6, "magnetic_order": "none"}, "notes_on_the_results": {"notes": ["The bands are r²SCAN's, corrected by a fit to HSE06's own levels at 59 k-points. Near the edges the fit misses a point that is left out of it by about 21 meV, on average.", "The bands have a gap of 0.22 eV, against a gap of 0.02 eV in r²SCAN with spin–orbit coupling.", "Within 0.3 eV of their bottom, the conduction bands have minima at Γ (one valley).", "The undoped crystal's own electrons and holes change the coefficient by 10 μV/K or more up to 10¹⁸ per cm³ at 900 K, and the second set's often at heavier doping and lower temperature too. Those values hang on the gap, and on giving electrons and holes the same relaxation time.", "A null Seebeck coefficient at one doping is where the Fermi level would lie over 0.5 eV beyond the gap, which wasn't calculated.", "The highest power factor is sought among the dopings of 10¹⁷ to 10²¹ per cm³ that give the coefficient the carriers' own sign, and leave the Fermi level within 0.5 eV of the gap. At 600 and 900 K it is still rising at one of those limits. At 600 K its coefficient is under 100 μV/K in size, so the carriers' own conduction of heat would leave a poor thermoelectric."]}, "run_times": {"this_property": ["r²SCAN single point, 2 runs (8 atoms): 9 s (32 k-points) and 13 s (147 k-points) on 4 vCPUs (AMD EPYC).", "r²SCAN single point with band energies, 4 runs (8 atoms, 5×5×5 k-mesh): from 13 s (bands at 10 k-points) to 23 s (bands at 61 k-points) on 4 vCPUs (AMD EPYC), summing to 64 s.", "r²SCAN+SOC single point with band energies, 5 runs (8 atoms, 75 k-points): from 13 s (bands at 8 k-points) to 37 s (bands at 72 k-points) on 16 vCPUs (AMD EPYC), summing to 2.1 min.", "r²SCAN+SOC single point with band energies, 2 runs (8 atoms, 75 k-points): 29 s (bands at 5 k-points) and 29 s (bands at 4 k-points) on 4 vCPUs (AMD EPYC).", "Gaussian-process model of a hybrid's correction to the bands, 5 runs: 1 to 2 s each on 4 vCPUs (AMD EPYC), summing to 6 s.", "HSE06+SOC single point with band energies, 4 runs (8 atoms, 16 k-points, light settings): from 3.4 min (bands at 12 k-points) to 4.7 min (bands at 18 k-points) on 16 vCPUs (AMD EPYC), summing to 16 min.", "BoltzTraP2, band interpolation and Boltzmann transport (8 atoms, 8 bands, 121 irreducible k-points): 6 s on 4 vCPUs (AMD EPYC).", "BoltzTraP2, band interpolation and search for valleys (8 atoms, 8 bands, 121 irreducible k-points): 7 s on 4 vCPUs (AMD EPYC).", "Together these used 5.0 vCPU-hours."]}}